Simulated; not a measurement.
{"formula": "SrPb3Sn2Se6", "space_group": "C2/m", "property": "relaxed structure and formation energy", "method": {"name": "r²SCAN+rVV10", "program": "dft"}, "notes": ["A learned potential took the relaxation's first steps, and DFT finished it. No distortion of lower symmetry was looked for, except any that an order of spins or orbitals brings, so the crystal may be unstable against one.", "The values with spin–orbit coupling rest on a further run, with no atom moved. All the others leave it out. In our tests on four compounds of Pb, formation energies lay 0.12 eV per atom below measured enthalpies on average without the coupling, and 0.03 below with it.", "The hull is built from a list of measured and predicted phases of these elements, in the same method. Most of those were relaxed by a learned potential and then loosely by DFT, which in a few left the potential's cell as it was.", "Without spin–orbit coupling, which lowers free atoms of Tl, Pb, Bi and Po, the cohesive energy is too high.", "A label such as Pb1 counts that element's sites, in the structure's order.", "The formation energy is relative to fcc Sr (ferromagnetic in r²SCAN+rVV10, unlike the real metal; the moments lower that metal by about 8 meV per Sr atom), fcc Pb, grey Sn and trigonal Se.", "Our list of phases has no other structure of this formula, so none was compared.", "Its two gaps alone don't show whether spin–orbit coupling has inverted the bands.", "Without spin–orbit coupling, the gap in r²SCAN+rVV10 of a compound of Pb, Bi or Po can be far wider than the real one, as it is in PbTe and Bi₂Te₃.", "With spin–orbit coupling a gap in r²SCAN+rVV10 is usually too narrow, unless the bands are inverted, so it needn't be nearer the real one than the gap without."], "caution": "Some of these results are doubtful; see the notes after them.", "values": {"formation_energy_eV_per_atom": -0.866, "energy_above_hull_meV_per_atom": 28, "cohesive_energy_eV_per_atom": 3.73, "band_gap_eV": 0.58, "gap_is_direct": true, "least_direct_gap_eV": 0.58, "density_g_per_cm3": 6.88, "volume_Å3_per_atom": 28.57, "magnetic_order": "none", "formation_energy_with_spin_orbit_eV_per_atom": -0.809, "band_gap_with_spin_orbit_eV": 0.38, "least_direct_gap_with_spin_orbit_eV": 0.38, "dimensions_of_bonding": 3, "is_polar": false, "nearest_neighbours_Å": {"Sn–Se": 3.0, "Pb–Se": 3.05, "Sr–Se": 3.06}, "neighbours": {"Sr": "6 Se (4 at 3.06 and 2 at 3.08 Å) [SrSe₆ octahedron]", "Pb1 and Pb2": "6 Se at 3.05 to 3.10 Å [PbSe₆ octahedron]", "Sn": "6 Se (1 at 3.00 and 5 at 3.02 Å) [SnSe₆ octahedron]", "Se1": "2 Sn at 3.02 Å, 3 Pb (1 at 3.05 and 2 at 3.10 Å) and 1 Sr at 3.08 Å", "Se2": "3 Sn (1 at 3.00 and 2 at 3.02 Å) and 3 Pb (2 at 3.08 and 1 at 3.10 Å)", "Se3": "1 Sn at 3.02 Å, 3 Pb (2 at 3.05 and 1 at 3.10 Å) and 2 Sr at 3.06 Å"}, "lowest_mixture_of_other_formulas": [{"formula": "PbSe", "space_group": "Fm-3m", "share_of_atoms": 0.333, "formation_energy_eV_per_atom": -0.669, "structure_is_from": "the Materials Project"}, {"formula": "SnSe", "space_group": "Pnma", "share_of_atoms": 0.333, "formation_energy_eV_per_atom": -0.478, "structure_is_from": "the Materials Project"}, {"formula": "SrPbSe2", "space_group": "P4/mmm", "share_of_atoms": 0.333, "formation_energy_eV_per_atom": -1.533, "structure_is_from": "Alexandria"}], "energy_above_that_mixture_meV_per_atom": 28}, "structure": {"cell": {"a": 18.848, "b": 4.319, "c": 8.65, "beta": 103.17}, "sites": [["Sr", "2a", 0, 0, 0], ["Pb", "2c", 0, 0, 0.5], ["Pb", "4i", 0.3337, 0, 0.1677], ["Sn", "4i", 0.3324, 0, 0.6658], ["Se", "4i", 0.1678, 0, 0.0899], ["Se", "4i", 0.1689, 0, 0.5792], ["Se", "4i", 0.4973, 0, 0.748]], "relaxed_in": "r²SCAN+rVV10", "before_relaxation": {"source": "a calculated one from the Alexandria database", "space_group": "C2/m", "cell": {"a": 19.041, "b": 4.367, "c": 8.741, "beta": 103.18}, "sites": [["Sr", "2a", 0, 0, 0], ["Pb", "2c", 0, 0, 0.5], ["Pb", "4i", 0.3338, 0, 0.1681], ["Sn", "4i", 0.3324, 0, 0.666], ["Se", "4i", 0.1678, 0, 0.0901], ["Se", "4i", 0.1691, 0, 0.5795], ["Se", "4i", 0.4974, 0, 0.7483]]}}, "notes_on_the_results": {"notes": ["With a gap as narrow as this crystal's, r²SCAN+rVV10 can put the wrong valley lowest, as it does in Ge.", "Through its 6 Se, Sr shares edges with 2 Sr, 6 Pb and 4 Sn, and corners with 6 Pb. Through its 6 Se, Pb1 shares edges with 2 Sr, 6 Pb and 4 Sn, and corners with 4 Sr and 2 Sn. Through its 6 Se, Pb2 shares edges with 2 Sr, 6 Pb and 4 Sn, and corners with 1 Sr and 5 Sn. Through its 6 Se, Sn shares edges with 2 Sr, 6 Pb and 4 Sn, and corners with 6 Pb.", "No moments survive from a start with parallel spins.", "The band gap is direct, at the zone-boundary point k = (1, 0, 0). Here k is in the reciprocal axes of the conventional cell."], "on_the_method": {"known_error": "On compounds with a large volume per atom in our tests, it missed measured formation enthalpies by 0.06 eV per atom and volumes by 1.7% on average. Its competing phases and elements may have used any of our builds. Put on one zero, their energies agreed within 0.13 meV per atom in nine of ten, but about one magnetic run in fifty ended in another state."}}, "run_times": {"relaxation_and_ground_state": ["The learned potential PET-MAD, first guess at the structure, which DFT may not use (12 atoms): 12 s on 4 vCPUs (AMD EPYC).", "r²SCAN+rVV10 single point, 2 runs (12 atoms, 36 k-points): 12 s and 30 s (spin-polarised) on 4 vCPUs (Intel Xeon).", "r²SCAN+rVV10 single point (12 atoms, 135 k-points): 8 s on 16 vCPUs (Intel Xeon).", "r²SCAN+rVV10 relaxation (12 atoms, 60 k-points, 7 steps): 23 s on 16 vCPUs (Intel Xeon).", "r²SCAN+rVV10 single point with band energies, 3 runs (12 atoms, 80 k-points): from 11 s (bands at 35 k-points) to 43 s (bands at 147 k-points) on 16 vCPUs (Intel Xeon), summing to 71 s.", "r²SCAN+rVV10+SOC single point with band energies, 2 runs (12 atoms, 36 k-points): 19 s (bands at 10 k-points) and 23 s (with a search for the band edges over many further k-points) on 16 vCPUs.", "Together these used 42 vCPU-minutes."]}}